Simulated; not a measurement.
{"film": "amorphous In–Ga–Zn oxide (In:Ga:Zn = 2:2:1)", "defect": "one added H", "method": "Plane-wave PAW DFT in VASP 6.6.1, with the potentials In_d, Ga_d_GW, Zn, O and H, at 450 eV, in a periodic amorphous cell of about 72 metal atoms, made self-consistent at the one k-point (¼, ¼, ¼). Each run begins with a rough one in PBEsol, which in a charged cell gives a BRMIX warning, as it starts from neutral atoms. Every run is a single point at a structure that r²SCAN relaxed in our DFT code, in a cell that a learned potential had quenched. A defect's structure is a minimum from a search about one site. It needn't be the lowest there, nor its charge the stable one. The cell has one defect for about 100 O, and a uniform background cancels any charge. Its O are matched to the perfect film's by the least movement, which also names any vacant site, and a distance from the defect is from the nearest of that site and its H. The O K edge is the absorption of X-rays by one O's 1s electron, in the dipole approximation, as the mean of three polarisations. The cell is made self-consistent, without spin, with a whole 1s electron or half of one taken from that O and from the cell, in the meta-GGA r²SCAN or LAK. With that density held, the empty levels are found at four special k-points. A line's energy is its level, plus the cost in total energy of the whole hole in the same functional, plus one constant for each method, which puts crystalline ZnO's highest peak at 537.6 eV, the median of seven published spectra, which span 1.1 eV. Lines are Gaussians, 1 eV wide at half height, and there are no vibrations or excitations of a second electron. Everything is for 528 to 548 eV. The edge is where the cross-section first reaches 0.25 Mb, the mean energy is weighted by it, and a peak is a maximum that stands out by 3% of the highest. An initial-state shift is the depth of r²SCAN's 1s level with no hole, less the mean in the perfect cell. For that, the levels of the half of the atoms that lie furthest from the defect are aligned with the perfect cell's. The O is the hydroxyl's, or at a vacancy the one within 4 Å whose level the vacancy changes most, up or down. It's compared with the O at the same site of the perfect film. A film's spectrum would be the mean over all its O. The initial-state shifts aren't corrected for the charged defect's periodic images or background. In, Ga and Zn count as bonded to O within 2.65, 2.35 and 2.5 Å, and to H within 2.45, 2.2 and 2.25, and H to O within 1.3. Sites with no such form, which can be most of them, give no value. Two sites that lead to one form count once, and a quantity is over those that have it in all its methods.", "film's_making": "The film is modelled by 8 cubic, periodic and stoichiometric cells of 168 atoms, with no surface and no hydrogen of their own. A learned potential cooled each from a melt, at 10 K/ps from 1,900 to 700 K, at no pressure. r²SCAN relaxed the cells to zero pressure, though a cube keeps a shear stress of about 1 GPa, and aged them: it put a vacancy (neutral, and +2) or a proton at each O, or a hydride beside each metal atom, relaxed, undid that and relaxed again, and kept any form that was over 0.04 eV lower with no O–O or metal–metal bond. A wider search can still find lower ones. A sputtered or ALD film isn't made so, and its structure may differ.", "known_errors": "At three sites in r²SCAN with a whole hole, a 3×3×3 mesh in place of the four k-points changed the cross-section by 1% on average, and moved the edge and peaks by at most 0.1 eV, though a faint peak can come or go. No larger cell was tried, and no second code has repeated a spectrum.", "lab_check": "Six measured peaks of crystalline β-Ga₂O₃, In₂O₃ and Mg(OH)₂ were compared with our nearest ones. On the scale that we had fixed beforehand, from the highest peaks of ZnO and MgO, r²SCAN's with a whole hole were 1.0 eV off on average, or 30% of the peaks' spacing, which misses our bar of 15%. That matched different peaks of MgO, so after seeing the spectra we set the scale here on ZnO alone. On it the miss is 0.5 eV (15%) with a whole hole in either functional, which is no fresh test. Half a hole does as well on the oxides, but gives no separate first peak in the hydroxide. The heights weren't checked, and we found no measured spectrum of a film like these or of a defect.", "summary_of": "O K edges", "density_g/cm³": 5.88, "cells": 8, "the change from the perfect film in the edge of a hydroxyl's O at charge +1, in eV": {"values": 33, "how_many_of_those_are_of_a_form_that": {"leaves a lasting rearrangement of the film": 10, "lies over another that a wider search found at its site": 3}, "mean": {"r²SCAN, whole hole": 1.82, "r²SCAN, half a hole": 1.97, "LAK, whole hole": 1.91}, "standard_deviation": {"r²SCAN, whole hole": 0.44, "r²SCAN, half a hole": 0.46, "LAK, whole hole": 0.45}, "least": {"r²SCAN, whole hole": 1.01, "r²SCAN, half a hole": 1.13, "LAK, whole hole": 1.08}, "most": {"r²SCAN, whole hole": 2.59, "r²SCAN, half a hole": 2.91, "LAK, whole hole": 2.72}, "mean_by_the_atom's_neighbours,_or_for_a_hydroxyl's_H_by_its_O's": {"Ga2 (3 values)": {"r²SCAN, whole hole": 1.79, "r²SCAN, half a hole": 2.18, "LAK, whole hole": 1.9}, "GaZn (3 values)": {"r²SCAN, whole hole": 1.87, "r²SCAN, half a hole": 2.11, "LAK, whole hole": 1.95}, "In2Ga (3 values)": {"r²SCAN, whole hole": 2.0, "r²SCAN, half a hole": 2.04, "LAK, whole hole": 2.09}, "In2Zn (4 values)": {"r²SCAN, whole hole": 2.05, "r²SCAN, half a hole": 2.23, "LAK, whole hole": 2.16}, "In3 (4 values)": {"r²SCAN, whole hole": 1.82, "r²SCAN, half a hole": 1.87, "LAK, whole hole": 1.93}, "InGa (5 values)": {"r²SCAN, whole hole": 1.26, "r²SCAN, half a hole": 1.36, "LAK, whole hole": 1.34}, "InGaZn (4 values)": {"r²SCAN, whole hole": 2.01, "r²SCAN, half a hole": 2.22, "LAK, whole hole": 2.04}, "InZn (3 values)": {"r²SCAN, whole hole": 1.71, "r²SCAN, half a hole": 1.84, "LAK, whole hole": 1.84}}}, "the change from the perfect film in the mean energy of a hydroxyl's O at charge +1, in eV": {"values": 33, "how_many_of_those_are_of_a_form_that": {"leaves a lasting rearrangement of the film": 10, "lies over another that a wider search found at its site": 3}, "mean": {"r²SCAN, whole hole": 0.93, "r²SCAN, half a hole": 1.36, "LAK, whole hole": 0.95}, "standard_deviation": {"r²SCAN, whole hole": 0.18, "r²SCAN, half a hole": 0.19, "LAK, whole hole": 0.19}, "least": {"r²SCAN, whole hole": 0.62, "r²SCAN, half a hole": 1.04, "LAK, whole hole": 0.65}, "most": {"r²SCAN, whole hole": 1.34, "r²SCAN, half a hole": 1.77, "LAK, whole hole": 1.39}, "mean_by_the_atom's_neighbours,_or_for_a_hydroxyl's_H_by_its_O's": {"Ga2 (3 values)": {"r²SCAN, whole hole": 1.06, "r²SCAN, half a hole": 1.5, "LAK, whole hole": 1.12}, "GaZn (3 values)": {"r²SCAN, whole hole": 0.77, "r²SCAN, half a hole": 1.18, "LAK, whole hole": 0.77}, "In2Ga (3 values)": {"r²SCAN, whole hole": 0.82, "r²SCAN, half a hole": 1.21, "LAK, whole hole": 0.82}, "In2Zn (4 values)": {"r²SCAN, whole hole": 0.96, "r²SCAN, half a hole": 1.44, "LAK, whole hole": 0.98}, "In3 (4 values)": {"r²SCAN, whole hole": 1.06, "r²SCAN, half a hole": 1.5, "LAK, whole hole": 1.07}, "InGa (5 values)": {"r²SCAN, whole hole": 1.06, "r²SCAN, half a hole": 1.43, "LAK, whole hole": 1.1}, "InGaZn (4 values)": {"r²SCAN, whole hole": 0.81, "r²SCAN, half a hole": 1.2, "LAK, whole hole": 0.82}, "InZn (3 values)": {"r²SCAN, whole hole": 0.82, "r²SCAN, half a hole": 1.33, "LAK, whole hole": 0.87}}}, "the edge of a hydroxyl's O at charge +1, in eV": {"values": 33, "how_many_of_those_are_of_a_form_that": {"leaves a lasting rearrangement of the film": 10, "lies over another that a wider search found at its site": 3}, "mean": {"r²SCAN, whole hole": 533.54, "r²SCAN, half a hole": 533.63, "LAK, whole hole": 533.59}, "standard_deviation": {"r²SCAN, whole hole": 0.47, "r²SCAN, half a hole": 0.61, "LAK, whole hole": 0.48}, "least": {"r²SCAN, whole hole": 532.53, "r²SCAN, half a hole": 532.42, "LAK, whole hole": 532.58}, "most": {"r²SCAN, whole hole": 534.47, "LAK, whole hole": 534.56}, "mean_by_the_atom's_neighbours,_or_for_a_hydroxyl's_H_by_its_O's": {"Ga2 (3 values)": {"r²SCAN, whole hole": 534.09, "r²SCAN, half a hole": 534.53, "LAK, whole hole": 534.16}, "GaZn (3 values)": {"r²SCAN, whole hole": 533.76, "r²SCAN, half a hole": 534.01, "LAK, whole hole": 533.78}, "In2Ga (3 values)": {"r²SCAN, whole hole": 533.84, "r²SCAN, half a hole": 533.83, "LAK, whole hole": 533.9}, "In2Zn (4 values)": {"r²SCAN, whole hole": 533.32, "r²SCAN, half a hole": 533.37, "LAK, whole hole": 533.36}, "In3 (4 values)": {"r²SCAN, whole hole": 533.02, "r²SCAN, half a hole": 532.92, "LAK, whole hole": 533.09}, "InGa (5 values)": {"r²SCAN, whole hole": 533.51, "r²SCAN, half a hole": 533.6, "LAK, whole hole": 533.57}, "InGaZn (4 values)": {"r²SCAN, whole hole": 533.98, "r²SCAN, half a hole": 534.16, "LAK, whole hole": 533.96}, "InZn (3 values)": {"r²SCAN, whole hole": 533.15, "r²SCAN, half a hole": 533.17, "LAK, whole hole": 533.22}}}, "the mean energy of a hydroxyl's O at charge +1, in eV": {"values": 33, "how_many_of_those_are_of_a_form_that": {"leaves a lasting rearrangement of the film": 10, "lies over another that a wider search found at its site": 3}, "mean": {"r²SCAN, whole hole": 539.44, "r²SCAN, half a hole": 540.13, "LAK, whole hole": 539.44}, "standard_deviation": {"r²SCAN, whole hole": 0.26, "r²SCAN, half a hole": 0.31, "LAK, whole hole": 0.28}, "least": {"r²SCAN, whole hole": 538.98, "r²SCAN, half a hole": 539.63, "LAK, whole hole": 538.94}, "most": {"r²SCAN, whole hole": 540.16, "r²SCAN, half a hole": 540.89, "LAK, whole hole": 540.22}, "mean_by_the_atom's_neighbours,_or_for_a_hydroxyl's_H_by_its_O's": {"Ga2 (3 values)": {"r²SCAN, whole hole": 539.72, "r²SCAN, half a hole": 540.55, "LAK, whole hole": 539.75}, "GaZn (3 values)": {"r²SCAN, whole hole": 539.44, "r²SCAN, half a hole": 540.16, "LAK, whole hole": 539.42}, "In2Ga (3 values)": {"r²SCAN, whole hole": 539.33, "r²SCAN, half a hole": 539.99, "LAK, whole hole": 539.31}, "In2Zn (4 values)": {"r²SCAN, whole hole": 539.35, "r²SCAN, half a hole": 539.99, "LAK, whole hole": 539.34}, "In3 (4 values)": {"r²SCAN, whole hole": 539.3, "r²SCAN, half a hole": 539.85, "LAK, whole hole": 539.29}, "InGa (5 values)": {"r²SCAN, whole hole": 539.74, "r²SCAN, half a hole": 540.47, "LAK, whole hole": 539.76}, "InGaZn (4 values)": {"r²SCAN, whole hole": 539.35, "r²SCAN, half a hole": 540.08, "LAK, whole hole": 539.33}, "InZn (3 values)": {"r²SCAN, whole hole": 539.16, "r²SCAN, half a hole": 539.83, "LAK, whole hole": 539.14}}}}